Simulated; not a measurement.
{"reaction": "[Sc(NCO)3]2 → 2 Sc(NCO)3", "what": "Splitting the dimer of tris(isocyanato)scandium, in the gas", "ligands": {"NCO": "isocyanato"}, "about": "Each species is calculated as one uncharged molecule in vacuum, in its lowest form found, whatever its form in a real solid, liquid or vapour. Molecules are chosen to fill series, and some have never been made.", "series": ["Splitting the dimer of M(NCO)3, in the gas", "Splitting the dimer of ScZ3, in the gas"], "method": {"program": "The DFT code, in Gaussian basis sets, with all electrons and scalar relativity (X2C).", "structures": "Shapes, conformers and spins were searched with the learned potential OrbMol-v2. The lowest few of each spin were then relaxed in PBE0-D3(BJ), which also gave the harmonic vibrations. That used x2c-TZVPPall on C and H, and the energies' basis on other atoms.", "energies": "Single points on those structures, each with a search for lower electronic states, in x2c-TZVPPall (quadruple zeta from K on) with added diffuse functions, and with no counterpoise correction. Open shells are unrestricted, and so is a singlet where that lowers it. Each species has the spin that is lowest in ωB97M-V, which is the main method. ωB97M(2) is a double hybrid.", "CCSD(T)": "On restricted Hartree–Fock orbitals, in x2c-TZVPPall, plus MP2's change on going to x2c-QZVPPall with added diffuse functions. Hf to Hg instead have cc-pwCVTZ-PP and cc-pwCVQZ-PP, with core potentials. The valence is correlated, with any shells just under it, and the rest is frozen. It isn't extrapolated to a complete basis.", "thermal_terms": "An ideal gas at 1 bar, of rigid rotors with PBE0-D3(BJ)'s unscaled harmonic vibrations. The entropy of modes under about 100 cm⁻¹ is damped by Grimme's formula. Only one conformer counts, so entropies and free energies of floppy molecules are rough. All the methods share these terms, and the spin–orbit shift.", "charges_and_bond_orders": "Intrinsic charges and spin populations come from the DFT code's own form of intrinsic atomic orbitals, and bond orders are Wiberg–Mayer indices in similar orbitals.", "spin_orbit_coupling": "Only degenerate radicals' first-order lowering is counted, from their PBE0 orbitals, or for a free atom from the DFT code's built-in PBE atom."}, "check_against_measurements": "This reaction counts as unchecked, as the check had too few cases like it. On 20 measured enthalpies of splitting dimers (halides of Li, Na, K, Al, Ga, In, Sn and Fe, and Al2Me6), ωB97M-V is off by a mean of 5 kJ/mol (3.1%), and passes the marks that were set beforehand.", "check_of_the_search": "Of 139 random reactions that were searched again, with 2.5 times the effort and other random starts, 0 of 263 species and 2 of 32 saddles came out over 4 kJ/mol lower. The largest fall in a barrier was 41 kJ/mol (13%). The reaction enthalpies moved by a mean of 0.1 kJ/mol (0.04%). That leaves out 1 whose repeat hadn't ended.", "products_less_reactants": {"enthalpy_at_298_K_kJ_per_mol": {"ωB97M-V": 221.2, "PBE0-D3(BJ)": 217.1, "r²SCAN-D4": 214.7, "ωB97M(2)": 234.9, "CCSD(T)": 242.9}, "agreement": "The 5 values agree on its sign. They span 28 kJ/mol, or 13% of ωB97M-V's.", "its_parts_kJ_per_mol": {"ωB97M-V electronic energy": 227.0, "spin–orbit shift": 0.0, "PBE0-D3(BJ) zero-point energy": -5.4, "heating to 298 K": -0.5}, "PBE0-D3(BJ)_entropy_at_298_K_J_per_mol_K": 190, "ωB97M-V_Gibbs_energy_at_1_bar_kJ_per_mol": {"298 K": 165, "500 K": 124, "700 K": 84}, "D3(BJ)_dispersion's_part_of_PBE0's_value_kJ_per_mol": 20.3}, "ceilings_on_the_rate": {"method": "A rough ceiling, as no path was searched: the equilibrium constant, times the rate at which the two products would rejoin if every collision of hard spheres 5 Å across did so, and at most kT/h. A barrier to rejoining, a change of spin or the need to line up makes the real rate lower, perhaps by powers of ten. It's the forward rate alone, in the high-pressure limit, so a small molecule at a reactor's pressure can be far slower, and a surface far faster. The rates aren't checked against measurements, and an error of 10 kJ/mol changes one 8-fold at 300 °C. The methods share their entropies, whose error can be tenfold too, and isn't in the spread.", "200 °C": {"log10_of_the_rate_per_s": {"ωB97M-V": -5.0, "PBE0-D3(BJ)": -4.5, "r²SCAN-D4": -4.2, "ωB97M(2)": -6.5, "CCSD(T)": -7.4}, "spread_across_methods_in_powers_of_ten": 3.1, "in_ωB97M-V": {"set_by": "the products' parting", "ΔH_kJ_per_mol": 219, "log10_of_the_prefactor_of_exp(−ΔH/RT)_per_s": 19.2}}, "300 °C": {"log10_of_the_rate_per_s": {"ωB97M-V": -0.7, "PBE0-D3(BJ)": -0.3, "r²SCAN-D4": -0.1, "ωB97M(2)": -1.9, "CCSD(T)": -2.7}, "spread_across_methods_in_powers_of_ten": 2.6, "in_ωB97M-V": {"set_by": "the products' parting", "ΔH_kJ_per_mol": 217, "log10_of_the_prefactor_of_exp(−ΔH/RT)_per_s": 19.1}}, "400 °C": {"log10_of_the_rate_per_s": {"ωB97M-V": 2.3, "PBE0-D3(BJ)": 2.6, "r²SCAN-D4": 2.8, "ωB97M(2)": 1.3, "CCSD(T)": 0.6}, "spread_across_methods_in_powers_of_ten": 2.2, "in_ωB97M-V": {"set_by": "the products' parting", "ΔH_kJ_per_mol": 216, "log10_of_the_prefactor_of_exp(−ΔH/RT)_per_s": 19.1}}}, "species": [{"species": "[Sc(NCO)3]2", "name": "tris(isocyanato)scandium dimer", "formula": "C6N6O6Sc2", "spin": "singlet", "starts_relaxed": {"by the learned potential": 88, "by DFT, until clearly higher": 6}, "in_PBE0-D3(BJ)": {"bonds_to_the_centre": [{"ligand": "NCO", "count": 2, "binds": "bridging", "distances_Å": {"Sc–N": [2.169, 2.169]}, "sum_of_those_bonds'_orders": 0.83, "ligand's_intrinsic_charge_e": -0.47}, {"ligand": "NCO", "count": 4, "distances_Å": {"Sc–N": 1.971}, "bond_order": 0.79, "relaxed_force_constant_N_per_m": 280, "ligand's_intrinsic_charge_e": -0.49}], "angles_degrees": {"N–Sc–N": [81, 113, 118]}, "distance_between_the_centres_Å": 3.292, "bond_order_between_the_centres": 0.02, "centre's_charge_e": {"intrinsic": 1.44, "Bader": 2.11}, "dipole_moment_D": 0.13, "highest_filled_level_eV": -8.83, "orbital_gap_eV": 5.8, "zero_point_energy_kJ_per_mol": 214.0, "entropy_at_298_K_J_per_mol_K": 686, "strongest_harmonic_infrared_bands_[cm⁻¹,km/mol]": [[448, 588], [503, 577], [2319, 5932], [2323, 2859], [2340, 2625]], "atoms_Å": "Sc 0.000 0.000 0.000; O 1.511 -1.076 3.690; C 1.381 -1.124 2.543; N 1.243 -1.175 1.334; O -4.238 -0.837 0.400; C -3.099 -0.623 0.293; N -1.920 -0.407 0.183; O 1.084 4.196 -0.196; C 0.812 3.065 -0.145; N 0.536 1.895 -0.094; Sc 2.194 -2.451 -0.140; O 6.468 -1.807 -0.517; C 5.318 -1.962 -0.419; N 4.128 -2.117 -0.318; O 0.789 -1.280 -3.843; C 0.883 -1.264 -2.692; N 0.982 -1.248 -1.478; O 0.915 -6.590 0.104; C 1.248 -5.476 0.037; N 1.586 -4.323 -0.032"}}, {"species": "Sc(NCO)3", "name": "tris(isocyanato)scandium", "formula": "C3N3O3Sc", "spin": "singlet", "starts_relaxed": {"by the learned potential": 32, "by DFT, until clearly higher": 1}, "in_PBE0-D3(BJ)": {"bonds_to_the_centre": [{"ligand": "NCO", "count": 3, "distances_Å": {"Sc–N": 1.977}, "bond_order": 0.76, "relaxed_force_constant_N_per_m": 277, "ligand's_intrinsic_charge_e": -0.51}], "angles_degrees": {"N–Sc–N": [120]}, "centre's_charge_e": {"intrinsic": 1.51, "Bader": 2.13}, "dipole_moment_D": 0.01, "highest_filled_level_eV": -8.65, "orbital_gap_eV": 5.7, "zero_point_energy_kJ_per_mol": 104.3, "entropy_at_298_K_J_per_mol_K": 438, "strongest_harmonic_infrared_bands_[cm⁻¹,km/mol]": [[500, 711], [655, 84], [665, 79], [1451, 366], [2317, 6352]], "atoms_Å": "Sc 0.000 0.000 0.000; O 4.094 -0.280 -1.432; C 2.996 -0.207 -1.048; N 1.862 -0.130 -0.652; O -1.982 3.864 0.135; C -1.453 2.827 0.099; N -0.905 1.756 0.062; O -2.106 -3.569 1.307; C -1.543 -2.612 0.957; N -0.960 -1.623 0.594"}}], "notes_on_the_results": {"remarks": ["The dimer is bridged by 2 NCO."]}, "run_times": ["search over shapes, conformers and spins, with the learned potential OrbMol-v2, 2 runs (10 to 20 atoms): 60 to 250 s each on 4 vCPUs (AMD EPYC, Intel Xeon).", "PBE0-D3(BJ) relaxations and vibrations, in the DFT code (20 atoms): 1,161 s on 16 vCPUs (AMD EPYC).", "single points in four functionals, with PBE0's charges and bond orders, in the DFT code (20 atoms): 231 s on 16 vCPUs (AMD EPYC).", "PBE0-D3(BJ) relaxations and vibrations, in the DFT code (10 atoms): 111 s on 8 vCPUs (AMD EPYC).", "single points in four functionals, with PBE0's charges and bond orders, in the DFT code (10 atoms): 94 s on 8 vCPUs (AMD EPYC).", "CCSD(T) in a triple-zeta basis, and MP2 in a quadruple-zeta one, in the DFT code (20 atoms): 66 s on one H200.", "CCSD(T) in a triple-zeta basis, and MP2 in a quadruple-zeta one, in the DFT code (10 atoms): 185 s on 16 vCPUs (AMD EPYC)."]}